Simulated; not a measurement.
{"formula": "CuInZrSeS2", "space_group": "Cmcm", "property": "effective masses", "method": {"name": "r²SCAN without spin–orbit coupling or phonons, as the bare bands' conductivity masses, averaged over each edge's carriers at 300 K", "program": "The DFT code and BoltzTraP2 26.3.1", "known_error": "In our tests against HSE06 with spin–orbit coupling, r²SCAN's mean masses were 8% off for the electrons of 12 semiconductors and 13% off for the holes of nine, which were mostly too light."}, "notes": ["A carrier's mass is the harmonic mean over directions.", "The distance to the next band is the least at one k-point, among the states within 0.1 eV of the edge.", "Spin–orbit coupling on its heavy atoms can change the masses markedly.", "Coordinates of k are in the reciprocal axes of the conventional cell.", "The remaining notes are on the crystal's structure and ground state.", "r²SCAN puts Cu's and Ag's filled d levels too high, so such a compound's gap is typically 0.6 to 1.1 eV too narrow, and can close."], "structure": {"cell": {"a": 3.74, "b": 14.302, "c": 10.024}, "sites": [["Cu", "4c", 0, 0.464, 0.25], ["In", "4c", 0, 0.7577, 0.25], ["Zr", "4a", 0, 0, 0], ["Se", "4c", 0, 0.0745, 0.25], ["S", "8f", 0, 0.3806, 0.0572]], "relaxed_in": "r²SCAN", "starting_structure": "a calculated one from the Open Quantum Materials Database"}, "values": {"electron_mass_mₑ": 0.83, "electron_masses_by_direction_mₑ": {"along a": 0.33, "along c": 2.0, "along b": 9.3}, "electron_density_of_states_mass_mₑ": 1.7, "effective_density_of_conduction_states_at_300_K_per_cm3": 5.7e+19, "conduction_bottom_at": "Γ", "distance_to_the_next_conduction_band_eV": 0.0, "hole_mass_mₑ": 0.84, "hole_masses_by_direction_mₑ": {"along c": 0.6, "along a": 0.61, "along b": 3.8}, "hole_density_of_states_mass_mₑ": 1.7, "effective_density_of_valence_states_at_300_K_per_cm3": 5.5e+19, "valence_top_at": "zone-boundary point k = (0, 1, 0)", "distance_to_the_next_valence_band_eV": 0.0}, "ground_state": {"method": "r²SCAN", "program": "dft", "energy_above_hull_meV_per_atom": 82, "magnetic_order": "none"}, "run_times": {"this_property": ["r²SCAN single point with band energies (12 atoms, 96 k-points, bands at 48 k-points): 27 s on 4 vCPUs (AMD EPYC).", "r²SCAN single point with band energies, 5 runs (12 atoms, 96 k-points): from 17 s (bands at 253 k-points) to 32 s (bands at 320 k-points) on 16 vCPUs (AMD EPYC), summing to 1.8 min.", "BoltzTraP2, band interpolation and Boltzmann transport (12 atoms, 6 bands, 703 irreducible k-points): 17 s on 4 vCPUs (AMD EPYC).", "Together these used 32 vCPU-minutes."]}}